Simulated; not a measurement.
{"formula": "Ti2IrPd", "space_group": "P4/mmm", "property": "magnetic ground state among collinear orders", "method": {"name": "r²SCAN", "program": "dft", "known_error": "On metals with no moment on V to Ni or in an f shell in our tests, it told rightly whether a magnet has a net moment or is an antiferromagnet in 4 of 7, gave moments to 7 of 18 that have no magnetic order, and made weak magnets' moments several times too large. Its competing phases and elements may have used any of our builds. Put on one zero, their energies agreed within 0.13 meV per atom in nine of ten, but about one magnetic run in fifty ended in another state."}, "notes": ["The moments are spins alone, and a site's is that within a sphere whose radius is about 0.4 of its atom's shortest bond.", "The values with spin–orbit coupling rest on a further run, with no atom moved and the spins started along c. All the others leave it out."], "caution": "Some of these results are doubtful; see the notes after them.", "values": {"magnetic_order": "antiferromagnetic", "kind_of_order_is_decided_in_this_method": true, "net_moment_μB_per_formula_unit": 0.0, "site_moments_μB": {"Ti": [0.4, -0.4]}, "with_spin_orbit": {"sizes_of_spin_moments_μB": {"Ti": 0.38}}, "without_it_on_the_same_k_points": {"sizes_of_spin_moments_μB": {"Ti": 0.38}}, "list_of_orders": [{"order": "the ground state's order (spins opposed in none of the Ti–Ti pairs at 2.89 Å and all at 3.62 Å)", "energy_meV_per_magnetic_atom": -7.1}, {"order": "parallel spins", "energy_meV_per_magnetic_atom": 0}, {"order": "spins opposed in half of the Ti–Ti pairs at 2.89 Å and none at 3.62 Å (0.2 μB on Ti)", "energy_meV_per_magnetic_atom": 4.6}, {"order": "no moments", "energy_meV_per_magnetic_atom": 7.7}]}, "structure": {"cell": {"a": 4.082, "c": 3.624}, "sites": [["Ti", "2e", 0, 0.5, 0.5], ["Ir", "1a", 0, 0, 0], ["Pd", "1c", 0.5, 0.5, 0]], "relaxed_in": "r²SCAN", "starting_structure": "a calculated one from the Alexandria database"}, "ground_state": {"method": "r²SCAN", "program": "dft", "energy_above_hull_meV_per_atom": 56}, "notes_on_the_results": {"notes": ["By their coarse meshes of k-points, the list's energies can be several meV off.", "Spins are parallel out to 2.89 Å, and opposed in all of the Ti–Ti pairs at 3.62 Å and in none at 4.08 Å. The spins form alternating (001) layers, 3.6 Å apart. DFT often gives a metal weak moments that the real one lacks, so this one's may not be real.", "This is the lowest state found from seven collinear starts. The list's distances and energies, per Ti, are from rougher runs with fewer k-points, on the structure relaxed from parallel spins. With the full k-points, and relaxed only where that promised a gain, this state lies 8.9 meV per Ti below parallel spins. Relaxing this order promised next to no gain, so its structure is the one to which the parallel start relaxed."]}}